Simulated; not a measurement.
{"material": "amorphous SiO₂/largely crystalline HfO₂ with an oxide layer of 75% Pa and 25% Eu", "family": "dipole layers between amorphous silica and largely crystalline hafnia", "design": {"dopant": "Pa", "codopant": "Eu", "share": 25}, "added_cations_1e14_per_cm2": {"Eu": 1.81, "Pa": 5.44}, "method": "Learned potentials made this structure. NEP89 quenched the two films, and PET-MAD relaxed them, and then, with every mass set to 25 u, melted the middle of the stack at 5000 K, held it at 3200 K for 4.5 ps, cooled it to 1400 K in 9 ps and then to 100 K, and relaxed it. r²SCAN in VASP at 420 eV (PAW, Γ point, dipole correction) then relaxed it for up to 12 steps, towards 0.12 eV/Å. Atoms tagged 0 stayed where the potentials put them, and those tagged 2 moved as one body. A threshold shift is the vacuum step of a blank, which is the same stack with a layer of HfO₂, less this stack's. The learned potential is poor for open 4f shells, so it melted Y in place of Eu, and only the DFT relaxation tells the two apart. There Eu is trivalent, with its 4f electrons held in the core, so their levels are left out of the gap. Our DFT code has no PAW file of Eu, Gd or Yb with 4f in the core, so VASP calculated these cells. The undoped ones are our DFT code's.", "check_against_measurements": "This method missed its check: for six elements, differences between mean shifts were 0.32 V off, where 0.25 was allowed and predicting no change gives 0.44. That supports a large change's direction, and not its size. The other quantities are unchecked. No measured shift was compared for Eu. No measured shift was compared for Pa.", "limits": "There is no silicon channel, gate metal or fixed charge, and the layer was put at the interface by hand. The potentials have no explicit long-range electrostatics. PET-MAD's energies favour large dipoles more than r²SCAN's do, so it probably exaggerates differences between layers. The slab's free faces can set its gap. The melt's height is fixed by an assumed volume for each oxide, which the added thickness mostly repeats.", "note": "This is one small glass. Its step scatters from glass to glass by 0.6 to 1.2 V, depending on the layer, so only the mean of many is a prediction. A state's shares are of its weight inside VASP's PAW spheres, and another division would give other shares.", "zero_of_the_shifts": "The blank only adds HfO₂ to HfO₂, which should shift nothing, yet its vacuum step lies 0.26 ± 0.05 V from that of the stack with no layer, for an unknown cause. So the zero of these shifts is unsure by about that much, and those from the blank were mostly more negative than the measured ones.", "threshold_shift_of_all_cells_V": {"mean": -0.34, "standard_error": 0.055, "cells": 128, "mean_from_the_stack_with_no_layer": -0.075}, "r2SCAN": {"vacuum_step_hafnia_less_silica_eV": -1.49, "slab_gap_eV": 2.919, "highest_filled_state_shares": {"O": 0.92, "Si": 0.0, "Hf": 0.06, "Pa": 0.02, "Eu": 0.0}, "lowest_empty_state_shares": {"O": 0.03, "Si": 0.0, "Hf": 0.02, "Pa": 0.95, "Eu": 0.0}, "threshold_shift_V": -0.367, "largest_force_left_eV_per_angstrom": 0.552, "dopants": {"Eu": {"effective_coordination_number": 5.04, "oxygen_bond_angstrom": 2.305, "share_of_its_oxygens_on_Si": 0.92, "share_of_its_oxygens_on_Hf": 0.17}, "Pa": {"effective_coordination_number": 5.47, "oxygen_bond_angstrom": 2.201, "share_of_its_oxygens_on_Si": 0.29, "share_of_its_oxygens_on_Hf": 0.58}}, "Si_O_Si_bridges": 41, "oxygens_on_one_Si": 15, "O_O_bonds": 0}, "structure_from_the_learned_potentials": {"cell_angstrom": [10.5, 10.5, 30.0], "elements": "O O Si O Si O O O O O Si Si O O O O O O O Si O O Si O O O O O Si O O O O Si O Si O Si O O Si O O O Si O O O Si O Si Si Si Si Si O O O O O O O O O Si Si Si Si O Si O Si Hf O O O Hf Hf O O O O O O Hf Hf O O O O O O O O O O O O O O O Hf Hf O O Hf Hf O O Hf Hf O O O Hf O O Hf Hf Hf O Hf O O O O O Hf O O Hf Hf O Hf O O O O Hf Hf O O Hf Hf O Pa O Pa O O O O O Pa O O Eu O O Pa Pa O Eu O Pa O O O O O", "tags": "00010011011110000011101100110101000001010110010010111111110011111000000011221221212122212111122122222211211112222122112211212112221121111212111211111111111111111111111111", "positions_angstrom": [[3.497, 2.172, 6.382], [4.709, 10.22, 8.709], [0.591, 2.062, 8.744], [7.493, 2.612, 9.175], [2.102, 1.363, 6.392], [1.678, 7.81, 5.284], [0.957, 2.189, 10.282], [5.907, 3.183, 14.524], [9.574, 1.588, 8.4], [8.466, 0.769, 10.78], [6.819, 3.917, 9.746], [2.667, 7.959, 11.421], [5.514, 3.572, 10.712], [1.025, 2.388, 5.727], [9.637, 4.157, 6.475], [4.038, 8.484, 5.936], [7.383, 0.137, 8.351], [5.687, 0.768, 6.542], [3.933, 4.715, 13.804], [2.705, 5.354, 12.929], [9.966, 5.936, 10.593], [10.448, 8.305, 9.017], [4.845, 2.067, 10.277], [7.738, 4.629, 10.837], [1.365, 6.654, 7.665], [8.922, 6.267, 8.096], [1.535, 5.912, 13.866], [2.028, 7.493, 10.008], [2.509, 8.99, 6.042], [10.054, 3.64, 11.843], [2.26, 10.498, 5.517], [3.504, 1.801, 11.077], [4.19, 7.248, 8.313], [8.236, 1.189, 9.219], [9.948, 6.637, 5.749], [6.011, 10.142, 7.683], [7.526, 5.428, 6.055], [4.579, 8.656, 9.399], [5.747, 3.474, 6.457], [8.438, 5.159, 13.088], [4.978, 2.168, 6.997], [8.335, 7.774, 10.397], [8.133, 1.988, 15.462], [4.911, 2.234, 8.64], [9.001, 5.64, 6.604], [1.224, 2.007, 12.799], [5.216, 6.1, 6.417], [1.629, 1.094, 7.941], [0.033, 0.212, 16.324], [0.963, 3.523, 8.104], [6.739, 1.785, 14.695], [9.429, 7.062, 9.472], [7.139, 0.481, 11.756], [1.096, 3.095, 11.607], [9.133, 4.996, 11.659], [3.314, 6.625, 12.083], [7.384, 1.396, 13.112], [0.205, 0.656, 14.811], [6.573, 4.87, 8.51], [2.074, 9.091, 7.595], [0.944, 9.415, 16.726], [5.961, 1.005, 10.787], [9.014, 10.11, 16.698], [4.75, 0.148, 13.004], [6.947, 8.018, 11.201], [6.244, 4.941, 6.903], [4.938, 7.596, 6.945], [1.471, 7.997, 8.59], [6.199, 8.6, 7.217], [1.042, 6.544, 6.066], [1.518, 5.007, 5.782], [0.704, 3.779, 6.502], [9.74, 9.109, 20.618], [4.627, 5.334, 21.15], [6.379, 6.603, 22.9], [9.879, 4.08, 22.711], [6.204, 4.148, 20.549], [8.129, 5.488, 23.193], [8.124, 9.367, 24.646], [2.156, 4.049, 16.433], [6.379, 4.079, 22.709], [3.32, 7.233, 15.926], [2.878, 6.603, 22.902], [9.857, 10.408, 19.105], [4.628, 5.489, 23.192], [1.127, 0.24, 23.178], [8.132, 6.928, 24.713], [5.92, 0.61, 15.416], [9.878, 1.36, 22.892], [1.456, 2.999, 20.04], [2.651, 8.094, 18.68], [2.911, 0.406, 19.044], [4.828, 5.298, 16.781], [4.626, 9.368, 24.65], [4.628, 6.927, 24.716], [1.141, 5.365, 21.068], [6.376, 9.331, 22.697], [4.627, 4.114, 24.662], [9.879, 6.606, 22.891], [4.626, 1.672, 24.707], [9.879, 9.334, 22.695], [6.379, 8.078, 24.283], [0.949, 1.176, 19.358], [4.706, 0.079, 20.968], [2.878, 9.329, 22.696], [7.984, 6.493, 19.105], [10.052, 4.0, 20.599], [0.356, 1.507, 17.336], [4.406, 2.939, 20.405], [1.127, 5.488, 23.191], [9.879, 8.076, 24.278], [1.129, 4.114, 24.663], [1.128, 1.672, 24.709], [10.12, 7.91, 14.926], [2.878, 8.077, 24.284], [2.877, 1.355, 22.891], [0.743, 6.665, 17.026], [4.887, 1.364, 19.298], [9.878, 2.822, 24.291], [6.378, 2.821, 24.289], [1.122, 0.097, 21.05], [4.004, 3.749, 15.744], [8.127, 4.114, 24.665], [9.83, 7.789, 18.937], [2.876, 4.079, 22.708], [10.198, 5.154, 18.964], [10.212, 3.939, 14.981], [4.626, 0.239, 23.177], [1.123, 6.927, 24.713], [6.378, 1.355, 22.895], [9.584, 8.051, 16.848], [2.935, 4.328, 20.579], [8.128, 1.672, 24.711], [2.95, 9.234, 20.428], [8.096, 10.375, 21.088], [8.773, 3.304, 17.629], [8.18, 4.947, 20.866], [1.127, 9.367, 24.649], [1.189, 6.768, 19.204], [8.128, 0.242, 23.178], [9.568, 2.232, 19.915], [4.637, 8.127, 20.268], [6.458, 9.142, 20.409], [2.878, 2.821, 24.287], [1.885, 8.863, 12.484], [3.973, 0.258, 16.282], [2.142, 4.301, 11.783], [4.551, 6.997, 17.972], [6.474, 0.105, 18.866], [7.106, 9.407, 12.041], [2.892, 9.737, 14.771], [2.845, 5.519, 18.981], [6.378, 6.857, 12.122], [2.945, 0.549, 12.912], [3.764, 8.984, 10.753], [8.07, 7.828, 20.743], [6.25, 4.884, 12.848], [6.666, 7.936, 18.644], [8.475, 6.437, 17.132], [0.081, 4.415, 16.801], [1.67, 7.793, 15.021], [4.702, 9.102, 17.195], [9.622, 2.212, 13.862], [1.177, 8.094, 20.733], [8.254, 1.451, 18.22], [3.387, 1.845, 14.949], [6.02, 8.233, 9.893], [6.705, 2.541, 19.422], [4.482, 2.153, 17.414], [6.264, 5.427, 19.074]]}, "structure_after_r2SCAN": {"cell_angstrom": [10.5, 10.5, 30.0], "elements": "O O Si O Si O O O O O Si Si O O O O O O O Si O O Si O O O O O Si O O O O Si O Si O Si O O Si O O O Si O O O Si O Si Si Si Si Si O O O O O O O O O Si Si Si Si O Si O Si Hf O O O Hf Hf O O O O O O Hf Hf O O O O O O O O O O O O O O O Hf Hf O O Hf Hf O O Hf Hf O O O Hf O O Hf Hf Hf O Hf O O O O O Hf O O Hf Hf O Hf O O O O Hf Hf O O Hf Hf O Pa O Pa O O O O O Pa O O Eu O O Pa Pa O Eu O Pa O O O O O", "tags": "00010011011110000011101100110101000001010110010010111111110011111000000011221221212122212111122122222211211112222122112211212112221121111212111211111111111111111111111111", "positions_angstrom": [[3.497, 2.172, 6.382], [4.709, 10.22, 8.709], [0.591, 2.062, 8.744], [7.548, 2.646, 9.067], [2.102, 1.363, 6.392], [1.678, 7.81, 5.284], [1.02, 2.173, 10.264], [6.272, 3.099, 14.583], [9.574, 1.588, 8.4], [8.43, 0.778, 10.798], [6.927, 3.924, 9.726], [2.745, 8.004, 11.427], [5.632, 3.582, 10.714], [1.025, 2.388, 5.727], [9.637, 4.157, 6.475], [4.038, 8.484, 5.936], [7.383, 0.137, 8.351], [5.687, 0.768, 6.542], [4.2, 4.542, 13.655], [2.887, 5.184, 12.946], [10.128, 5.905, 10.484], [10.448, 8.305, 9.017], [4.933, 2.107, 10.239], [7.911, 4.554, 10.831], [1.365, 6.654, 7.665], [8.922, 6.267, 8.096], [1.818, 5.564, 14.1], [2.079, 7.572, 10.027], [2.509, 8.99, 6.042], [10.241, 3.659, 11.832], [2.26, 10.498, 5.517], [3.587, 1.823, 11.037], [4.19, 7.248, 8.313], [8.236, 1.189, 9.219], [9.948, 6.637, 5.749], [6.011, 10.142, 7.683], [7.526, 5.428, 6.055], [4.662, 8.638, 9.374], [5.747, 3.474, 6.457], [8.677, 5.379, 12.991], [4.978, 2.168, 6.997], [8.391, 7.648, 10.462], [8.448, 1.679, 15.483], [4.911, 2.234, 8.64], [9.001, 5.64, 6.604], [1.567, 2.092, 12.717], [5.216, 6.1, 6.417], [1.629, 1.094, 7.941], [0.93, 0.113, 16.025], [0.963, 3.523, 8.104], [7.045, 1.661, 14.669], [9.464, 7.037, 9.454], [6.965, 0.477, 11.803], [1.278, 3.129, 11.528], [9.325, 5.009, 11.597], [3.216, 6.703, 12.325], [7.623, 1.361, 13.093], [1.01, 0.465, 14.48], [6.573, 4.87, 8.51], [2.074, 9.091, 7.595], [1.897, 9.342, 16.38], [6.08, 1.035, 10.546], [9.902, 10.07, 16.379], [5.275, 0.604, 12.699], [6.974, 7.989, 11.159], [6.244, 4.941, 6.903], [4.938, 7.596, 6.945], [1.471, 7.997, 8.59], [6.199, 8.6, 7.217], [1.042, 6.544, 6.066], [1.518, 5.007, 5.782], [0.704, 3.779, 6.502], [10.522, 9.102, 20.242], [5.42, 5.332, 20.755], [7.18, 6.587, 22.497], [10.68, 4.064, 22.308], [6.988, 4.163, 20.162], [8.93, 5.472, 22.79], [8.925, 9.351, 24.243], [2.6, 3.958, 16.298], [7.18, 4.063, 22.306], [4.035, 7.223, 15.719], [3.679, 6.586, 22.499], [10.647, 10.409, 18.758], [5.429, 5.473, 22.789], [1.928, 0.224, 22.775], [8.933, 6.912, 24.31], [6.176, 0.448, 15.256], [10.679, 1.344, 22.489], [2.245, 3.001, 19.727], [3.395, 8.06, 18.368], [3.691, 0.338, 18.696], [5.364, 5.164, 16.526], [5.427, 9.352, 24.247], [5.429, 6.911, 24.313], [1.927, 5.371, 20.674], [7.176, 9.315, 22.294], [5.428, 4.098, 24.259], [10.68, 6.59, 22.488], [5.427, 1.656, 24.304], [10.68, 9.318, 22.292], [7.18, 8.062, 23.88], [1.711, 1.197, 19.032], [5.492, 0.065, 20.586], [3.679, 9.313, 22.293], [8.806, 6.456, 18.788], [10.86, 4.003, 20.186], [1.346, 1.349, 17.006], [5.196, 2.955, 20.039], [1.928, 5.472, 22.788], [10.68, 8.06, 23.875], [1.93, 4.098, 24.26], [1.929, 1.656, 24.306], [10.859, 7.914, 14.645], [3.679, 8.061, 23.88], [3.678, 1.339, 22.488], [1.47, 6.725, 16.7], [5.675, 1.368, 18.982], [10.679, 2.806, 23.888], [7.179, 2.805, 23.886], [1.942, 0.063, 20.67], [4.473, 3.572, 15.693], [8.928, 4.098, 24.262], [10.581, 7.795, 18.577], [3.677, 4.062, 22.304], [10.905, 5.185, 18.59], [10.468, 3.527, 14.683], [5.427, 0.223, 22.774], [1.924, 6.911, 24.31], [7.179, 1.339, 22.492], [10.293, 8.011, 16.533], [3.721, 4.324, 20.217], [8.929, 1.656, 24.308], [3.709, 9.206, 20.07], [8.874, 10.362, 20.68], [9.671, 3.211, 17.247], [8.961, 4.951, 20.492], [1.928, 9.351, 24.246], [1.928, 6.735, 18.857], [8.929, 0.226, 22.774], [10.37, 2.227, 19.543], [5.44, 8.112, 19.865], [7.266, 9.113, 19.998], [3.679, 2.805, 23.884], [2.082, 9.003, 12.489], [4.35, 0.054, 16.224], [2.301, 4.378, 11.64], [5.262, 6.95, 17.684], [7.261, 0.131, 18.488], [7.11, 9.37, 11.994], [3.73, 9.585, 14.405], [3.627, 5.544, 18.646], [6.312, 6.823, 12.027], [3.29, 0.595, 12.888], [3.958, 8.902, 10.812], [8.868, 7.8, 20.405], [6.5, 4.874, 12.839], [7.564, 7.945, 18.267], [9.283, 6.331, 16.73], [0.606, 4.596, 16.177], [2.397, 7.735, 14.71], [5.424, 9.047, 17.033], [9.933, 1.751, 13.599], [1.921, 8.069, 20.367], [9.01, 1.426, 17.862], [3.714, 1.658, 14.845], [6.134, 8.222, 9.789], [7.458, 2.561, 19.01], [5.006, 2.112, 17.163], [7.064, 5.452, 18.695]]}, "run_times": ["melt and quench of 2 cells with the learned potential PET-MAD, 64 runs (170 atoms): 2,748 to 5,863 s each on 4 vCPUs (AMD EPYC, Intel Xeon).", "r²SCAN relaxation in VASP, 128 runs (170 atoms): 1,240 to 6,112 s each on 16 vCPUs (AMD EPYC, Intel Xeon).", "HSE06 single point in VASP, 4 runs (170 atoms): 1,778 to 3,280 s each on 16 vCPUs (AMD EPYC)."]}